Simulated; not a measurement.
{"formula": "TaPd3", "space_group": "I4/mmm", "property": "relaxed structure and ground state", "method": {"name": "MS2", "program": "VASP 6.6.1", "in_general": "The crystal is relaxed with density functional theory in VASP, a plane-wave PAW code, using MS2, a meta-GGA functional, with spin. DFT starts from a learned potential's guess (PET-MAD or PET-OMat) where that lies near the starting structure, and from the starting structure too where the guess goes far. A few collinear magnetic orders are tried wherever a moment survives, and the relaxation keeps the starting symmetry unless such an order lowers it. All this is at 0 K, for perfectly ordered crystals, without zero-point energy, spin–orbit coupling, a Hubbard U or long-range dispersion forces. VASP gives the energies, forces and stresses, and our own optimiser moves the atoms and the cell, with the stress corrected for the finite cutoff. In our tests, runs on one structure settled in states up to 0.17 eV per atom apart, and volumes were up to 8% too small."}, "values": {"volume_Å3_per_atom": 14.94, "density_g_per_cm3": 13.9, "formation_energy_eV_per_atom": -0.502, "band_gap_eV": 0.0, "magnetic_order": "none"}, "structure": {"cell": {"a": 3.876, "c": 7.954}, "sites": [["Ta", "2a", 0, 0, 0], ["Pd", "2b", 0, 0, 0.5], ["Pd", "4d", 0, 0.5, 0.25]], "relaxed_in": "MS2", "starting_structure": "a measured one from the Crystallography Open Database", "before_relaxation": {"space_group": "I4/mmm", "cell": {"a": 3.88, "c": 7.978}, "sites": [["Ta", "2a", 0, 0, 0], ["Pd", "2b", 0, 0, 0.5], ["Pd", "4d", 0, 0.5, 0.25]]}}, "measured": ["Measured at an unlisted temperature: a = 3.880 Å and c = 7.978 Å (Transactions of the Metallurgical Society of AIME 227, 1028, 1963; COD 1523443). The relaxed volume is 0.5% smaller."], "notes_on_the_results": {"notes": ["Relaxed TaPd₃: space group I4/mmm, 4 atoms in the primitive cell, 14.94 Å³ per atom, 13.90 g/cm³", "Neighbours: Ta has 12 Pd (4 at 2.74 and 8 at 2.78 Å) [cuboctahedron]. Pd1 has 4 Ta at 2.74 Å and 8 Pd at 2.78 Å [cuboctahedron]. Pd2 has 8 Pd (4 at 2.74 and 4 at 2.78 Å) and 4 Ta at 2.78 Å [cuboctahedron]. The shortest Ta–Ta distance is 3.88 Å.", "Formation energy: −0.502 eV per atom, from bcc Ta (space group Im-3m) and fcc Pd (space group Fm-3m, ferromagnetic in MS2, unlike the real metal).", "Magnetism: no moments. No lower state came from starting with parallel spins.", "Band gap (MS2): none, so it is a metal. The density of states at the Fermi level, averaged over about 0.1 eV, is 0.34 per eV per atom."]}, "run_times": {"this_calculation": ["VASP, MS2 single point, 3 runs (4 atoms, light settings): from 59 s (400 k-points) to 1.9 min (400 k-points, spin-polarised) on 4 vCPUs (AMD EPYC), summing to 4.0 min.", "The learned potential PET-OMat, finite-difference Hessian to precondition DFT's relaxation, 2 runs (4 atoms): 11 to 12 s each on 4 vCPUs.", "VASP, MS2 relaxation (4 atoms, 400 k-points, 3 steps): 3.9 min on 4 vCPUs (AMD EPYC).", "VASP, MS2 relaxation (4 atoms, 2,025 k-points, 3 steps): 6.5 min on 16 vCPUs (AMD EPYC).", "VASP, MS2 single point with band energies (4 atoms, 800 k-points, bands at 199 k-points): 6.5 min on 4 vCPUs (AMD EPYC).", "Together these used 2.7 vCPU-hours."]}}